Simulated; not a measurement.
{"formula": "SrAl2O4", "space_group": "P6_3", "property": "surface energy and band edges", "of": {"face": "(1 0 -1 1)", "terminations": ["O, with Al at 0.12 Å and SrO at 0.25 Å beneath it as cut", "O, with Al at 0.14 Å and Sr at 0.58 Å beneath it as cut"]}, "method": {"name": "r²SCAN on a slab", "program": "dft"}, "notes": ["The cut breaks 6.9 Al–O (1.75 to 1.77 Å) and 6.9 Sr–O (2.45 to 2.95 Å) bonds per nm², for the two new faces together.", "The slab's two sides differ, so its energy and stress are their means, and any pair of numbers is in the order of the terminations.", "The slab is bare and stoichiometric. A learned potential (PET-OMat) chose its cut.", "The remaining notes are on the crystal's structure and ground state.", "A real form can lie above another if it is made at high pressure or temperature. DFT can also misrank two forms, as r²SCAN puts rutile above anatase, and hcp Co above bcc.", "The gap in r²SCAN is typically 20 to 30% too narrow, by our tests."], "caution": "Some of these results are doubtful; see the notes after them.", "structure": {"cell": {"a": 8.905, "c": 8.401}, "sites": [["Sr", "2a", 0, 0, 0], ["Sr", "2b", "1/3", "2/3", 0.0163], ["Sr", "2b", "1/3", "2/3", 0.478], ["Al", "6c", 0.016, 0.3391, 0.3122], ["Al", "6c", 0.0201, 0.3364, 0.7045], ["O", "6c", 0.0935, 0.5514, 0.2397], ["O", "6c", 0.0948, 0.3677, 0.5079], ["O", "6c", 0.1113, 0.231, 0.2202], ["O", "6c", 0.2081, 0.418, 0.8214]], "relaxed_in": "r²SCAN", "starting_structure": "a calculated one from the Materials Project", "slab": {"atoms": 126, "thickness_A": 17.0, "surface_cell": {"a": 8.9, "b": 12.24, "gamma": 68.7}}}, "values": {"mean_surface_energy_J_per_m2": null, "ionisation_energy_eV": null, "electron_affinity_eV": null}, "ground_state": {"method": "r²SCAN", "program": "dft", "energy_above_hull_meV_per_atom": 7, "magnetic_order": "none"}, "notes_on_the_results": {"notes": ["As cut, the slab has an electric field inside, from a polar cut or from charge that passes between its sides, and it wasn't relaxed. Another termination of this face needn't have one. Such a field tilts a slab's levels, and makes its energy depend on its thickness. So its figures are unreliable, and none is given as a value.", "The remaining notes are on the crystal's structure and ground state.", "The crystal lies 7 meV per atom above another structure of this formula, a measured one (COD 2002284) in space group P2_1."], "on_the_method": {"known_error": "None applies, since it gives no value."}}, "run_times": {"this_property": ["The learned potential PET-OMat, first guess at the structure, which DFT may not use (42 atoms): 8 s on 4 vCPUs (Intel Xeon).", "The learned potential PET-OMat, screening and relaxations of candidate slabs, 5 runs: from 3.1 min (at most 128 atoms, 1 face) to 9.3 min (at most 200 atoms, 5 faces) on 16 vCPUs, summing to 29 min.", "r²SCAN single point, 14 runs: from 19 s (84 atoms, 4 k-points, cell with vacuum) to 7.6 min (126 atoms, 35 k-points, cell with vacuum) on 16 vCPUs (AMD EPYC), summing to 28 min.", "r²SCAN single point, 4 runs (42 atoms): from 18 s (3×3×3 k-mesh) to 57 s (30 k-points) on 4 vCPUs (AMD EPYC), summing to 2.3 min.", "r²SCAN relaxation in a fixed cell, 4 runs (4 k-points, cell with vacuum): from 40 s (84 atoms, 8 steps) to 3.6 min (210 atoms, 8 steps) on 16 vCPUs (AMD EPYC), summing to 6.7 min.", "r²SCAN single point with band energies, 2 runs (cell with vacuum): 2.4 min (126 atoms, 9 k-points, bands at 16 k-points) and 7.2 min (210 atoms, 6 k-points, bands at 17 k-points) on 16 vCPUs (AMD EPYC).", "r²SCAN single point with band energies (42 atoms, 3×3×3 k-mesh, bands at 1 k-point): 18 s on 4 vCPUs (AMD EPYC).", "HSE06 single point (42 atoms, 3×3×3 k-mesh): 42 s on 16 vCPUs (AMD EPYC).", "HSE06 single point (84 atoms, 4 k-points, cell with vacuum): 33 min on 16 vCPUs (AMD EPYC).", "Together these used 29 vCPU-hours.", "These runs were for 5 cuts of its faces together."]}}